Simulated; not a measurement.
{"formula": "Nb2MoO8", "space_group": "P1", "property": "dielectric response", "method": {"name": "r²SCAN perturbation theory, at 0 K", "program": "our DFT code", "known_error": "In our tests against measurements, in r²SCAN, electronic permittivities under 5, in transition metals' compounds, were typically 10% off (4 crystals), and static ones from 20 to 40 were 16% off (20, mostly measured at room temperature)."}, "notes": ["The indices and the reflectance, at normal incidence, hold well below the gap and above the vibrations, and the polarisability is by Clausius and Mossotti's relation. A single permittivity is a mean over directions, and the single index and the reflectance follow from the mean electronic permittivity. The principal indices are listed lowest first, and the birefringence is their spread.", "Tensors have x along a and y in the plane of a and b, and a Born tensor is that of the atom at its site's listed position, with a row for each direction of the field. An element's sites are numbered in the structure's order.", "The listed frequencies are harmonic, at Γ and transverse, with each degenerate set given once. Stability away from Γ wasn't calculated.", "The static permittivity is for a cell that keeps its shape, so it leaves out any part from a piezoelectric strain.", "The remaining notes are on the crystal's structure and ground state.", "The gap in r²SCAN is typically 20 to 30% too narrow, by our tests."], "caution": "Some of these results are doubtful; see the notes after them.", "structure": {"cell": {"a": 3.855, "b": 3.982, "c": 10.274, "alpha": 89.59, "beta": 79.19, "gamma": 89.85}, "sites": [["Nb", "1a", 0, 0, 0], ["Nb", "1a", 0.3686, 0.1323, 0.2625], ["Mo", "1a", 0.2764, 0.1532, 0.6317], ["O", "1a", 0.1059, 0.0658, 0.8135], ["O", "1a", 0.238, 0.5828, 0.6315], ["O", "1a", 0.2877, 0.0742, 0.4492], ["O", "1a", 0.3681, 0.5784, 0.2603], ["O", "1a", 0.4761, 0.0607, 0.0486], ["O", "1a", 0.7226, 0.0939, 0.6315], ["O", "1a", 0.8936, 0.072, 0.2135], ["O", "1a", 0.9983, 0.5542, 0.0014]], "relaxed_in": "r²SCAN", "starting_structure": "a calculated one from the Alexandria database"}, "values": {"static_permittivity": 22.6, "electronic_permittivity": 4.87, "ionic_permittivity": 17.8, "refractive_index": 2.21, "principal_refractive_indices": [2.123, 2.185, 2.31], "birefringence": 0.186, "reflectance_below_the_gap": 0.142, "electronic_polarisability_Å3_per_formula_unit": 20.8, "static_permittivity_tensor": [[20.9, -0.5, -0.1], [-0.5, 11.0, -2.3], [-0.1, -2.3, 36.0]], "electronic_permittivity_tensor": [[4.69, -0.12, 0], [-0.12, 4.61, -0.11], [0, -0.11, 5.32]], "born_charges_e": [{"site": "Nb1", "mean": 7.06, "tensor": [[6.63, 0.04, -0.06], [0.03, 6.97, -0.22], [-0.12, -0.31, 7.59]]}, {"site": "Nb2", "mean": 7.06, "tensor": [[6.6, -0.03, 0.05], [-0.01, 6.95, -0.19], [0.09, -0.25, 7.62]]}, {"site": "Mo", "mean": 7.24, "tensor": [[7.0, -0.82, 0], [-0.83, 6.04, -0.24], [-0.01, -0.04, 8.66]]}, {"site": "O1", "mean": -2.99, "tensor": [[-0.96, -0.09, 0.33], [-0.09, -1.07, 0.74], [0.6, 1.05, -6.94]]}, {"site": "O2", "mean": -1.98, "tensor": [[-0.83, 0.63, 0], [0.25, -4.22, 0.02], [-0.01, 0.02, -0.89]]}, {"site": "O3", "mean": -2.98, "tensor": [[-0.96, -0.06, -0.32], [-0.04, -1.02, 0.09], [-0.57, -0.15, -6.97]]}, {"site": "O4", "mean": -2.51, "tensor": [[-1.07, 0.02, 0], [0, -5.27, 0.08], [0, 0.22, -1.2]]}, {"site": "O5", "mean": -3.03, "tensor": [[-5.14, -0.01, -0.01], [0, -1.14, -0.2], [0.01, -0.36, -2.82]]}, {"site": "O6", "mean": -2.32, "tensor": [[-5.09, 0.35, 0], [0.69, -0.82, 0.02], [-0.01, 0, -1.06]]}, {"site": "O7", "mean": -3.02, "tensor": [[-5.11, 0, 0.01], [0.01, -1.14, -0.18], [0, -0.36, -2.8]]}, {"site": "O8", "mean": -2.52, "tensor": [[-1.07, -0.03, 0], [-0.03, -5.28, 0.06], [0.01, 0.18, -1.2]]}], "infrared_active_frequencies_cm-1": [61, 90, 108, 136, 194, 202, 210, 212, 234, 245, 271, 280, 284, 298, 316, 324, 326, 328, 360, 370, 468, 485, 489, 630, 697, 718, 765, 768, 869, 957], "permittivity_that_each_adds": [0.03, 0.22, 0.0, 0.01, 2.09, 2.73, 2.23, 0.09, 1.88, 0.63, 0.14, 0.42, 0.23, 0.05, 1.06, 0.09, 0.31, 0.24, 0.36, 1.08, 1.41, 0.29, 0.18, 0.0, 0.88, 0.02, 0.37, 0.57, 0.16, 0.0], "other_optical_frequencies_cm-1": [], "highest_polar_longitudinal_frequency_cm-1": 994}, "ground_state": {"method": "r²SCAN", "program": "our DFT code", "energy_above_hull_meV_per_atom": 14, "magnetic_order": "none"}, "repeats": [{"of": "the dielectric response", "report": ["VASP calculated the response to a field from finite fields, and the vibrations at Γ from displacements in r²SCAN, for the crystal as our DFT code relaxed it.", "Electronic permittivity ε∞, with the ions held: principal values of 4.49, 4.76 and 5.32, with a mean of 4.85. Well below the gap and above the vibrations, the mean gives a refractive index of 2.203, and the birefringence is 0.187.", "Born charges in e, as means over directions, with their range over an element's sites: Nb +7.02 to +7.05, Mo +7.18, O −3.02 to −1.97.", "Static permittivity, with the ions free and the cell held: principal values of 10.6, 20.6 and 35.7, with a mean of 22.3. Of the 17.5 that the ions add to the mean, 2.47 comes from the vibration at 203 cm⁻¹ (kinetic energy 72% O, 15% Mo and 13% Nb), 2.37 from that at 211 cm⁻¹ (76% O and 20% Nb) and 2.01 from that at 195 cm⁻¹ (81% O and 17% Nb). The lowest vibration that adds 0.1 or more is at 90 cm⁻¹ (41% Mo, 29% Nb and 29% O), and adds 0.22. The polar vibrations' mean frequency, weighted by what each adds and taken over inverse squares, is 245 cm⁻¹.", "Optical vibrations at Γ, without the longitudinal shift, run from 61 to 958 cm⁻¹, and number 30. The lowest one's kinetic energy is 40% Mo, 35% O and 24% Nb, and the highest one's 96% O. With the field that a long polar wave brings, the highest frequency in any direction is 994 cm⁻¹, and that vibration's kinetic energy is 85% O.", "VASP's response to a field is on a fixed k-mesh, and unlike our DFT code's has no test of its own error. We set its finite fields up to 2.5 times as strong as those from which VASP warns of tunnelling."]}], "notes_on_the_results": {"notes": ["The k-mesh may be coarse for the vibrations. It wasn't refined further, since a small error in their forces would change the static permittivity by under 4%.", "Of the 17.8 that the ions add to the mean permittivity, 2.73 comes from the vibration at 202 cm⁻¹ (kinetic energy 73% O, 15% Mo and 12% Nb), 2.23 from that at 210 cm⁻¹ (76% O and 21% Nb) and 2.09 from that at 194 cm⁻¹ (80% O and 17% Nb). The lowest vibration that adds 0.1 or more is at 90 cm⁻¹ (41% Mo, 29% Nb and 29% O), and adds 0.22. The polar vibrations' mean frequency, weighted by what each adds and taken over inverse squares, is 244 cm⁻¹.", "The lowest optical vibration's kinetic energy is 40% Mo, 35% O and 24% Nb, and the highest one's 96% O."]}, "run_times": {"this_property": ["Our DFT code, r²SCAN DFPT Γ-point phonons, permittivity and Born charges with their ground state (11 atoms, 112 k-points, further k-points of its own for the field's response): 43 s on 16 vCPUs (AMD EPYC)."]}}